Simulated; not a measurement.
{"formula": "Sc6PtAs2", "space_group": "P-62m", "property": "orbital make-up of the electronic states", "method": {"name": "r²SCAN, with Löwdin's projections of the states", "program": "our DFT code", "known_error": "In our tests on 61 crystals, our DFT code and VASP agreed within 0.05 eV on a centre and 1 point on a share nine times in ten, but another choice of orbitals often changes a share by 10 to 60% of itself, and typically moves a centre by 0.1 eV, or by 0.3 for an early metal's d and 0.7 for a metal's p."}, "notes": ["Our DFT code projects the states on free atoms' orbitals, made orthogonal by Löwdin's method, and our own script averages over energy, so counts and shares are approximate.", "A shell's centre is the mean energy of the middle 80% of its filled states, over all its element's atoms, and its marks are the means around their 10% and 90% points. Its count includes its share of the bonds, so a formally empty shell has one too.", "Energies are from the Fermi level, and states are counted down to −12 eV, or −17 for Sc 3d, As 4s and As 4p. A shell may have gaps between its marks, so its centre is a mean and needn't be a level. Weight in a distant band can pull a mark far out, and the centre too.", "Densities of states are of both spins, and are converged to about 5%, except beside narrow peaks and in dips. Those at the Fermi level are averaged over about 0.1 eV, so beside a steep edge they take in its tail.", "The rest of the states lies in shells that aren't named, such as most elements' outer s, or in no orbital, as between the atoms. Most metals' empty p shells aren't projected on, so their neighbours' counts and shares take in part of that weight.", "The d shell of Sc is wide enough to take in part of the neighbours' states, so its weight in the filled states and at the Fermi level can be too high.", "These states are calculated without spin–orbit coupling, which would split Pt 5d.", "The remaining notes are on the crystal's structure and ground state.", "r²SCAN can give a metal moments that are too large, or that the real one lacks, and can choose the wrong order."], "structure": {"cell": {"a": 7.404, "c": 3.874}, "sites": [["Sc", "3f", 0.409, 0, 0], ["Sc", "3g", 0.7472, 0, 0.5], ["Pt", "1a", 0, 0, 0], ["As", "2d", "1/3", "2/3", 0.5]], "relaxed_in": "r²SCAN", "starting_structure": "a calculated one from the Alexandria database"}, "values": {"filled_shells": {"Sc 3d": {"electrons_per_atom": 1.9, "centre_eV": -1.93, "lower_mark_eV": -4.9, "upper_mark_eV": -0.3}, "Pt 5d": {"electrons_per_atom": 8.9, "centre_eV": -4.08, "lower_mark_eV": -4.6, "upper_mark_eV": -3.5}, "As 4s": {"electrons_per_atom": 1.6, "centre_eV": -11.63, "lower_mark_eV": -12.0, "upper_mark_eV": -10.2}, "As 4p": {"electrons_per_atom": 4.1, "centre_eV": -3.7, "lower_mark_eV": -5.0, "upper_mark_eV": -2.1}}, "states_at_the_fermi_level_per_eV_per_atom": 0.65, "mean_states_per_eV_per_atom_in_ranges_from_the_fermi_level": {"−1.5 to 0 eV": 0.65, "−0.3 to 0 eV": 0.54, "0 to 0.3 eV": 0.79, "0 to 1.5 eV": 0.93}, "shares_at_the_fermi_level_percent": {"Sc 3d": 85, "Pt 5d": 2, "As 4p": 2, "the rest": 10}, "states_at_the_fermi_level_per_eV_per_atom_of_its_element": {"Sc 3d": 0.83, "Pt 5d": 0.14, "As 4s": 0.008, "As 4p": 0.055}}, "ground_state": {"method": "r²SCAN", "program": "our DFT code", "energy_above_hull_meV_per_atom": 31, "magnetic_order": "ferromagnetic"}, "notes_on_the_results": {"notes": ["Within 1.5 eV of the Fermi level the density of states, per eV and atom and averaged over about 0.1 eV, is highest (1.35) at +0.35 eV. Within 1.5 eV of the Fermi level it is lowest (0.43) at −0.30 eV."]}, "run_times": {"this_property": ["Our DFT code, r²SCAN single point with density of states (9 atoms, 324 k-points, 1,700-point k-mesh for the density of states, spin-polarised): 46 s on 16 vCPUs (AMD EPYC)."]}}